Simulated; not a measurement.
{"formula": "Ti2Pd2AlSb", "space_group": "I-42d", "property": "Bader charges", "method": {"name": "r²SCAN, with Bader's analysis of the density", "program": "our DFT code", "known_error": "In our tests on over 100 crystals, our DFT code's and VASP's mean charges of an element differed by 0.01 e in the median, and by about 0.3 e at most, in perchlorates, where our DFT code's match a calculation with all the electrons."}, "notes": ["A Bader charge is not an oxidation state: in a salt it's usually smaller, and in an alloy it also counts how the atoms share the space.", "Our own script averages the atoms' charges, and gives any maximum of the density on a bond between two like atoms of a non-metal or metalloid to those atoms.", "The values leave out spin–orbit coupling.", "The remaining notes are on the crystal's structure and ground state.", "In an intermetallic compound, boride, carbide or silicide of a transition metal, the gap in r²SCAN can be too wide as well as too narrow."], "structure": {"cell": {"a": 6.075, "c": 12.145}, "sites": [["Ti", "8c", 0, 0, 0.2448], ["Pd", "8d", 0.2383, 0.25, 0.125], ["Al", "4a", 0, 0, 0], ["Sb", "4b", 0, 0, 0.5]], "relaxed_in": "r²SCAN", "starting_structure": "a calculated one from the Open Quantum Materials Database"}, "values": {"mean_charges_e": {"Ti": 1.46, "Pd": -2.06, "Al": 1.48, "Sb": -0.29}, "mean_basin_volumes_Å3": {"Ti": 11.4, "Pd": 26.6, "Al": 10.2, "Sb": 25.7}}, "ground_state": {"method": "r²SCAN", "program": "our DFT code", "energy_above_hull_meV_per_atom": 59, "magnetic_order": "none"}, "run_times": {"this_property": ["Our DFT code, r²SCAN single point with Bader charges (12 atoms, 200 k-points): 33 s on 4 vCPUs (AMD EPYC)."]}}